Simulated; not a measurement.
{"molecule": "Mo(O)HCl", "what": "How chlorohydridooxomolybdenum ionises, takes up an electron and breaks into ions, in the gas", "formula": "HClMoO", "about": "Each species is calculated as one molecule in vacuum, in its lowest form found. Molecules are chosen to fill series, and some have never been made.", "series": ["The ions of MoOClX, in the gas", "The ions of MoOₙHCl, in the gas", "Ions by the loss of O from MoOClX, in the gas", "Ions by the loss of X from MoOClX, in the gas", "Ions by the loss of H from MoOₙHCl, in the gas", "Ions by the loss of Cl from MoOClX, in the gas", "Ions by the loss of Cl from MoOₙHCl, in the gas"], "method": {"program": "PySCF 2.15.1, with density fitting. Our own code converges most of its orbitals, by direct minimisation, moves the atoms, and does some of its sums in a faster order.", "structures": "Relaxed in ωB97X-D3(BJ) and def2-TZVP (def2-SVP on C and H past 12 atoms), with core potentials beyond Kr, and with diffuse s and p functions for an anion. Differences of its forces gave the harmonic vibrations. Hirshfeld's charges and spins rest on spherical, spin-restricted Hartree–Fock atoms in their ground configurations, with fractional fillings.", "search": "A neutral's shapes, conformers and spins were searched with the learned potential OrbMol-v2, and then with DFT. Each ion was relaxed in its likely spins, first in def2-SVP, from the neutral's structure, from forms that the potential proposed and, with up to 8 atoms, from stretched and bent ones. It's the lowest form that any start reached, even if its bonds changed. Other isomers weren't searched for, and may lie lower.", "energies": "Differences of single points on those structures, with all electrons and scalar relativity (X2C), in x2c-TZVPPall with diffuse s, p and d functions (on H, x2c-TZVPall with a diffuse s). Each electronic state is the lowest found in ωB97X-D3(BJ), and the other methods start from it. Open shells are unrestricted, and so is a singlet where that was found to lower it. The main method is ωB97M-V, whose VV10 term is added after convergence, and B2GP-PLYP is a double hybrid. Each species has the spin that is lowest in ωB97M-V, unless all three other functionals put another lower. PBE0, and r²SCAN more so, tend to spread a hole or an extra electron too widely, which makes such ions too stable. An anion counts only if it holds its electron, in ωB97M-V and at its own structure, since the energy of one that doesn't depends on the basis.", "CCSD(T)": "On BHandHLYP's determinant of the same state, in x2c-QZVPPall with diffuse s to f functions (on H, x2c-TZVPPall with diffuse s and p). The empty orbitals are cut to the natural ones with fillings over about 10⁻⁴, and MP2 adds the rest. The valence is correlated, with the outer core of groups 1 to 12 and the filled d shell of groups 13 and 14. It isn't extrapolated to a complete basis.", "shared_terms": "Every method's value includes the same spin–orbit shift, from two-component X2C with Boettger's screening, in a split-valence basis, with 30% exact and 70% non-collinear Slater exchange, whose spin part is scaled where a transition metal's spin would otherwise change. In tests that scaling itself lowered a state by up to 0.14 eV (2% of an ionisation energy), and which states had it isn't recorded. The shift can also miss much of a degenerate level's lowering, which matters most in small radicals of heavy metals. Adiabatic values and thresholds are for 0 K, with the same unscaled zero-point energies. Vertical ones have none. An affinity is positive where the anion lies below the neutral.", "neutrals_whose_search_was_refined_in_PBE0-D3(BJ)_in_dft": ["MoOCl"]}, "checks_against_measurements": ["On 24 measured vertical ionisation energies of transition metals' compounds (d⁰ and d¹⁰ halides and oxides, metallocenes and two carbonyls), ωB97M-V is off by a mean of 0.22 eV (2.3%), which passes the limit of 5% that was set beforehand, as do its trends. It had no case like this one, so this counts as unchecked.", "On 23 measured adiabatic ionisation energies of transition metals' compounds (small oxides, carbonyls, Cp compounds and three monofluorides), ωB97M-V is off by a mean of 0.22 eV (2.9%), which passes the limit of 5% that was set beforehand, as do its trends. It had no case like this one, so this counts as unchecked.", "On 36 measured adiabatic electron affinities of transition metals' compounds (mostly oxides and carbonyls, with only two halides), ωB97M-V is off by a mean of 0.20 eV (9.8%), which passes the limit of 12% that was set beforehand, as do its trends. It had no case like this one, so this counts as unchecked.", "On 14 measured vertical detachment energies (two thirds of them of metal halides' closed-shell anions), ωB97M-V is off by a mean of 0.13 eV (2.7%), but that is too few to judge. It gave no value for 1 more. Its mean signed error is -2.0%, and its largest is 0.22 eV. Its differences between related molecules are 17% off, and 5 of the 5 that are clearly not zero have the right sign. The other methods' mean errors are PBE0-D3(BJ) 11.1% on 14, r²SCAN-D4 15.0% on 14, B2GP-PLYP-D3(BJ) 5.4% on 14, CCSD(T) 1.2% on 14.", "On 16 measured thresholds of dissociative ionisation (of halomethanes, three hydrides and three carbonyls), ωB97M-V is off by a mean of 0.25 eV (2.1%), which passes the limit of 3% that was set beforehand, as do its trends. It had no case like this one, so this counts as unchecked.", "Vertical affinities and the other thresholds have no check of their own."], "check_of_the_search": "120 of these molecules, of up to 25 atoms, were drawn at random and calculated again from other starts, with twice the search. Of 63 main-group ones, 59 kept their ionisation energies and adiabatic affinity within 0.05 eV (about 0.5% of an ionisation energy), and in 1 a value changed by over 0.2 eV or only one search found the ion. Of 57 with a transition metal, 54 kept their ionisation energies and adiabatic affinity within 0.05 eV (about 0.5% of an ionisation energy), and in none a value changed by over 0.2 eV or only one search found the ion.", "check_in_a_second_code": "Psi4 1.11 repeated ωB97M-V's single points for 56 small molecules drawn at random, from its own first guess and with no search for the electronic state. Of 99 adiabatic ionisation energies and affinities, 88 agree within 0.02 eV (about 0.2% of an ionisation energy, or 1% of an affinity), and 9 differ by over 0.1 eV. In 8 of those Psi4's total energies are the higher, as they would be if it stopped in a higher state. The median difference is 0.3 meV. ", "doubts": ["Some of these results are doubtful; see the notes after them."], "ionisation": {"vertical_ionisation_energy": {"eV": {"ωB97M-V": 9.71, "PBE0-D3(BJ)": 9.7, "r²SCAN-D4": 9.56, "B2GP-PLYP-D3(BJ)": 9.6, "CCSD(T)": 9.68}, "agreement": "They agree on its sign, and span 0.15 eV (2% of ωB97M-V's).", "of_which_eV": {"spin–orbit": -0.01}}, "adiabatic_ionisation_energy": {"the_ion_is": "rearranged", "eV": {"ωB97M-V": 8.47, "PBE0-D3(BJ)": 8.41, "r²SCAN-D4": 8.53, "B2GP-PLYP-D3(BJ)": 8.72, "CCSD(T)": 8.68}, "agreement": "They agree on its sign, and span 0.31 eV (4% of ωB97M-V's).", "of_which_eV": {"zero-point": 0.12, "spin–orbit": 0.0}}, "the_ion's_relaxation_from_the_neutral's_structure_in_ωB97M-V_eV": -1.36, "the_orbital_that_is_emptied_in_ωB97M-V": {"percent_on": {"Mo 4d": 63, "Mo 5s": 19, "H 1s": 7, "O 2p": 5}, "rms_radius_Å": 1.4, "without_that_electron_it_is_a": "doublet"}, "notes": ["Mo(O)HCl⁺ has 1 stretched or broken Mo–H bond (2.65 Å) and 1 new O–H contact at a bonding distance (0.97 Å).", "A spectrum is unlikely to show the adiabatic value, since that form is so unlike the neutral, and a barrier may lie between them.", "In the search's def2-SVP, the lowest form with the neutral's bonds is a doublet 0.5 eV higher, which may not be a minimum."]}, "attachment": {"vertical_electron_affinity": {"eV": {"ωB97M-V": 1.7, "PBE0-D3(BJ)": 1.51, "r²SCAN-D4": 1.45, "B2GP-PLYP-D3(BJ)": 1.57, "CCSD(T)": 1.64}, "agreement": "They agree on its sign, and span 0.25 eV (15% of ωB97M-V's).", "of_which_eV": {"spin–orbit": 0.01}}, "adiabatic_electron_affinity": {"eV": {"ωB97M-V": 1.79, "PBE0-D3(BJ)": 1.58, "r²SCAN-D4": 1.54, "B2GP-PLYP-D3(BJ)": 1.67, "CCSD(T)": 1.75}, "agreement": "They agree on its sign, and span 0.25 eV (14% of ωB97M-V's).", "of_which_eV": {"zero-point": 0.02, "spin–orbit": 0.01}}, "anion's_vertical_detachment_energy": {"eV": {"ωB97M-V": 1.85, "PBE0-D3(BJ)": 1.64, "r²SCAN-D4": 1.57, "B2GP-PLYP-D3(BJ)": 1.7, "CCSD(T)": 1.76}, "agreement": "They agree on its sign, and span 0.28 eV (15% of ωB97M-V's).", "of_which_eV": {"spin–orbit": 0.01}}, "the_ion's_relaxation_from_the_neutral's_structure_in_ωB97M-V_eV": -0.07, "the_extra_electron's_orbital_in_the_relaxed_anion_in_ωB97M-V": {"percent_on": {"Mo 4d": 71, "Mo 5s": 24}, "rms_radius_Å": 1.6, "without_that_electron_it_is_a": "triplet"}}, "breaking": {"a_threshold_is": "The least energy that an electron has to bring, for two parts at rest in their lowest forms. An ion can appear later than that, since no barrier or rate of breaking is calculated, and attachment happens only at the molecule's resonances, which aren't calculated either. A negative threshold means that the step gives out energy. To break a bond into neutrals or an ion pair, an electron usually has to excite the molecule first, which can take several eV more than the energy given. Only the breaks that are listed were calculated, and another, such as one within a ligand or the loss of H2 or HX, may need less.", "breaks": [{"parts": [{"species": "MoHCl", "name": "chlorohydridomolybdenum", "spins": {"MoHCl": "quintet", "MoHCl⁺": "sextet", "MoHCl⁻": "sextet"}, "in_ωB97M-V_eV": {"adiabatic ionisation energy, to MoHCl⁺ (rearranged)": 8.05, "adiabatic electron affinity": 1.75}, "notes": ["MoHCl⁺ has 1 stretched or broken Mo–H bond (3.12 Å) and 1 new Cl–H contact at a bonding distance (1.29 Å).", "In the search's def2-SVP, the lowest form with the neutral's bonds is a quartet 0.4 eV higher, which may not be a minimum."]}, {"species": "O", "name": "oxygen atom", "spins": {"O": "triplet", "O⁺": "quartet", "O⁻": "doublet"}, "in_ωB97M-V_eV": {"adiabatic ionisation energy": 13.79, "adiabatic electron affinity": 1.47}}], "thresholds": [{"bond dissociation energy at 0 K": "Mo(O)HCl → MoHCl + O", "eV": {"ωB97M-V": 6.52, "PBE0-D3(BJ)": 6.41, "r²SCAN-D4": 6.72, "B2GP-PLYP-D3(BJ)": 6.88, "CCSD(T)": 6.81}, "agreement": "They agree on its sign, and span 0.47 eV (7% of ωB97M-V's).", "of_which_eV": {"zero-point": -0.11, "spin–orbit": 0.0}}, {"dissociative ionisation": "e⁻ + Mo(O)HCl → MoHCl⁺ (rearranged) + O + 2 e⁻", "eV": {"ωB97M-V": 14.57, "PBE0-D3(BJ)": 14.51, "r²SCAN-D4": 15.06, "B2GP-PLYP-D3(BJ)": 14.96, "CCSD(T)": 14.9}, "agreement": "They agree on its sign, and span 0.55 eV (4% of ωB97M-V's).", "of_which_eV": {"zero-point": -0.05, "spin–orbit": 0.01}, "dissociation_energy_of_Mo(O)HCl⁺_into_these_in_ωB97M-V_eV": 6.1}, {"dissociative ionisation": "e⁻ + Mo(O)HCl → MoHCl + O⁺ + 2 e⁻", "eV": {"ωB97M-V": 20.31, "PBE0-D3(BJ)": 20.23, "r²SCAN-D4": 20.41, "B2GP-PLYP-D3(BJ)": 20.53, "CCSD(T)": 20.31}, "agreement": "They agree on its sign, and span 0.30 eV (1% of ωB97M-V's).", "of_which_eV": {"zero-point": -0.11, "spin–orbit": 0.0}, "dissociation_energy_of_Mo(O)HCl⁺_into_these_in_ωB97M-V_eV": 11.83}, {"dissociative attachment": "e⁻ + Mo(O)HCl → MoHCl⁻ + O", "eV": {"ωB97M-V": 4.77, "PBE0-D3(BJ)": 4.63, "r²SCAN-D4": 4.97, "B2GP-PLYP-D3(BJ)": 5.14, "CCSD(T)": 4.95}, "agreement": "They agree on its sign, and span 0.51 eV (11% of ωB97M-V's).", "of_which_eV": {"zero-point": -0.14, "spin–orbit": 0.01}, "dissociation_energy_of_Mo(O)HCl⁻_into_these_in_ωB97M-V_eV": 6.57}, {"dissociative attachment": "e⁻ + Mo(O)HCl → MoHCl + O⁻", "eV": {"ωB97M-V": 5.05, "PBE0-D3(BJ)": 5.04, "r²SCAN-D4": 5.23, "B2GP-PLYP-D3(BJ)": 5.5, "CCSD(T)": 5.42}, "agreement": "They agree on its sign, and span 0.46 eV (9% of ωB97M-V's).", "of_which_eV": {"zero-point": -0.11, "spin–orbit": 0.0}, "dissociation_energy_of_Mo(O)HCl⁻_into_these_in_ωB97M-V_eV": 6.84}, {"ion pair": "e⁻ + Mo(O)HCl → MoHCl⁺ (rearranged) + O⁻ + e⁻", "eV": {"ωB97M-V": 13.1, "PBE0-D3(BJ)": 13.14, "r²SCAN-D4": 13.57, "B2GP-PLYP-D3(BJ)": 13.59, "CCSD(T)": 13.51}, "agreement": "They agree on its sign, and span 0.49 eV (4% of ωB97M-V's).", "of_which_eV": {"zero-point": -0.05, "spin–orbit": 0.01}}]}, {"parts": [{"species": "MoOCl", "name": "chlorooxomolybdenum", "spins": {"MoOCl": "quartet", "MoOCl⁺": "triplet", "MoOCl⁻": "triplet"}, "in_ωB97M-V_eV": {"adiabatic ionisation energy": 8.26, "adiabatic electron affinity": 1.53}}, {"species": "H", "name": "hydrogen atom", "spins": {"H": "doublet", "H⁺": "singlet", "H⁻": "singlet"}, "in_ωB97M-V_eV": {"adiabatic ionisation energy": 13.45, "adiabatic electron affinity": 0.76}}], "thresholds": [{"bond dissociation energy at 0 K": "Mo(O)HCl → MoOCl + H", "eV": {"ωB97M-V": 2.94, "PBE0-D3(BJ)": 2.81, "r²SCAN-D4": 2.88, "B2GP-PLYP-D3(BJ)": 2.87, "CCSD(T)": 2.9}, "agreement": "They agree on its sign, and span 0.13 eV (4% of ωB97M-V's).", "of_which_eV": {"zero-point": -0.17, "spin–orbit": 0.0}}, {"dissociative ionisation": "e⁻ + Mo(O)HCl → MoOCl⁺ + H + 2 e⁻", "eV": {"ωB97M-V": 11.2, "PBE0-D3(BJ)": 11.14, "r²SCAN-D4": 11.24, "B2GP-PLYP-D3(BJ)": 11.09, "CCSD(T)": 11.24}, "agreement": "They agree on its sign, and span 0.15 eV (1% of ωB97M-V's).", "of_which_eV": {"zero-point": -0.16, "spin–orbit": 0.0}, "dissociation_energy_of_Mo(O)HCl⁺_into_these_in_ωB97M-V_eV": 2.72}, {"dissociative ionisation": "e⁻ + Mo(O)HCl → MoOCl + H⁺ + 2 e⁻", "eV": {"ωB97M-V": 16.39, "PBE0-D3(BJ)": 16.44, "r²SCAN-D4": 16.48, "B2GP-PLYP-D3(BJ)": 16.45, "CCSD(T)": 16.5}, "agreement": "They agree on its sign, and span 0.11 eV (1% of ωB97M-V's).", "of_which_eV": {"zero-point": -0.17, "spin–orbit": 0.0}, "dissociation_energy_of_Mo(O)HCl⁺_into_these_in_ωB97M-V_eV": 7.92}, {"dissociative attachment": "e⁻ + Mo(O)HCl → MoOCl⁻ + H", "eV": {"ωB97M-V": 1.41, "PBE0-D3(BJ)": 1.52, "r²SCAN-D4": 1.61, "B2GP-PLYP-D3(BJ)": 1.43, "CCSD(T)": 1.39}, "agreement": "They agree on its sign, and span 0.22 eV (16% of ωB97M-V's).", "of_which_eV": {"zero-point": -0.18, "spin–orbit": -0.01}, "dissociation_energy_of_Mo(O)HCl⁻_into_these_in_ωB97M-V_eV": 3.2}, {"dissociative attachment": "e⁻ + Mo(O)HCl → MoOCl + H⁻", "eV": {"ωB97M-V": 2.18, "PBE0-D3(BJ)": 2.22, "r²SCAN-D4": 2.2, "B2GP-PLYP-D3(BJ)": 2.37, "CCSD(T)": 2.18}, "agreement": "They agree on its sign, and span 0.19 eV (9% of ωB97M-V's).", "of_which_eV": {"zero-point": -0.17, "spin–orbit": 0.0}, "dissociation_energy_of_Mo(O)HCl⁻_into_these_in_ωB97M-V_eV": 3.97}, {"ion pair": "e⁻ + Mo(O)HCl → MoOCl⁺ + H⁻ + e⁻", "eV": {"ωB97M-V": 10.44, "PBE0-D3(BJ)": 10.55, "r²SCAN-D4": 10.57, "B2GP-PLYP-D3(BJ)": 10.58, "CCSD(T)": 10.52}, "agreement": "They agree on its sign, and span 0.14 eV (1% of ωB97M-V's).", "of_which_eV": {"zero-point": -0.16, "spin–orbit": 0.0}}]}, {"parts": [{"species": "Mo(O)H", "name": "hydridooxomolybdenum", "spins": {"Mo(O)H": "quartet", "Mo(O)H⁺": "triplet", "Mo(O)H⁻": "quintet"}, "in_ωB97M-V_eV": {"adiabatic ionisation energy": 7.86, "adiabatic electron affinity": 1.19}}, {"species": "Cl", "name": "chlorine atom", "spins": {"Cl": "doublet", "Cl⁺": "triplet", "Cl⁻": "singlet"}, "in_ωB97M-V_eV": {"adiabatic ionisation energy": 12.99, "adiabatic electron affinity": 3.59}}], "thresholds": [{"bond dissociation energy at 0 K": "Mo(O)HCl → Mo(O)H + Cl", "eV": {"ωB97M-V": 4.68, "PBE0-D3(BJ)": 4.64, "r²SCAN-D4": 4.71, "B2GP-PLYP-D3(BJ)": 4.73, "CCSD(T)": 4.68}, "agreement": "They agree on its sign, and span 0.09 eV (2% of ωB97M-V's).", "of_which_eV": {"zero-point": -0.06, "spin–orbit": -0.04}}, {"dissociative ionisation": "e⁻ + Mo(O)HCl → Mo(O)H⁺ + Cl + 2 e⁻", "eV": {"ωB97M-V": 12.54, "PBE0-D3(BJ)": 12.59, "r²SCAN-D4": 12.73, "B2GP-PLYP-D3(BJ)": 12.51, "CCSD(T)": 12.51}, "agreement": "They agree on its sign, and span 0.22 eV (2% of ωB97M-V's).", "of_which_eV": {"zero-point": -0.05, "spin–orbit": -0.04}, "dissociation_energy_of_Mo(O)HCl⁺_into_these_in_ωB97M-V_eV": 4.06}, {"dissociative ionisation": "e⁻ + Mo(O)HCl → Mo(O)H + Cl⁺ + 2 e⁻", "eV": {"ωB97M-V": 17.66, "PBE0-D3(BJ)": 17.61, "r²SCAN-D4": 17.74, "B2GP-PLYP-D3(BJ)": 17.62, "CCSD(T)": 17.58}, "agreement": "They agree on its sign, and span 0.16 eV (1% of ωB97M-V's).", "of_which_eV": {"zero-point": -0.06, "spin–orbit": -0.01}, "dissociation_energy_of_Mo(O)HCl⁺_into_these_in_ωB97M-V_eV": 9.19}, {"dissociative attachment": "e⁻ + Mo(O)HCl → Mo(O)H⁻ + Cl", "eV": {"ωB97M-V": 3.49, "PBE0-D3(BJ)": 3.43, "r²SCAN-D4": 3.43, "B2GP-PLYP-D3(BJ)": 3.66, "CCSD(T)": 3.49}, "agreement": "They agree on its sign, and span 0.23 eV (7% of ωB97M-V's).", "of_which_eV": {"zero-point": -0.09, "spin–orbit": -0.04}, "dissociation_energy_of_Mo(O)HCl⁻_into_these_in_ωB97M-V_eV": 5.28}, {"dissociative attachment": "e⁻ + Mo(O)HCl → Mo(O)H + Cl⁻", "eV": {"ωB97M-V": 1.09, "PBE0-D3(BJ)": 1.12, "r²SCAN-D4": 1.14, "B2GP-PLYP-D3(BJ)": 1.22, "CCSD(T)": 1.16}, "agreement": "They agree on its sign, and span 0.13 eV (12% of ωB97M-V's).", "of_which_eV": {"zero-point": -0.06, "spin–orbit": 0.0}, "dissociation_energy_of_Mo(O)HCl⁻_into_these_in_ωB97M-V_eV": 2.89}, {"ion pair": "e⁻ + Mo(O)HCl → Mo(O)H⁺ + Cl⁻ + e⁻", "eV": {"ωB97M-V": 8.95, "PBE0-D3(BJ)": 9.07, "r²SCAN-D4": 9.16, "B2GP-PLYP-D3(BJ)": 9.0, "CCSD(T)": 8.99}, "agreement": "They agree on its sign, and span 0.21 eV (2% of ωB97M-V's).", "of_which_eV": {"zero-point": -0.05, "spin–orbit": 0.0}}]}], "notes": ["In ωB97M-V the lowest dissociative ionisation here is e⁻ + Mo(O)HCl → MoOCl⁺ + H + 2 e⁻, at 11.20 eV. It's the lowest in the other methods too.", "In ωB97M-V the lowest dissociative attachment here is e⁻ + Mo(O)HCl → Mo(O)H + Cl⁻, at 1.09 eV. It's the lowest in the other methods too."]}, "structures": [{"species": "Mo(O)HCl", "spin": "triplet", "⟨S²⟩_in_ωB97M-V": 2.01, "spins_relaxed": ["singlet", "triplet"], "electronic_energies_of_other_low_spins_over_this_one_eV": {"singlet": {"ωB97M-V": 0.33, "PBE0-D3(BJ)": 0.33, "r²SCAN-D4": 0.23, "B2GP-PLYP-D3(BJ)": 0.31, "note": "This is a mixture of spins (⟨S²⟩ is 1.00 in ωB97M-V), so the pure singlet's gap may differ much. It's probably about twice as large."}}, "starts_relaxed": {"by the learned potential": 34, "by DFT": 10}, "in_ωB97X-D3(BJ)": {"parts": [{"part": "Mo", "count": 1, "Hirshfeld_charge_e": 0.69, "Hirshfeld_spin": 1.96}, {"part": "O", "count": 1, "distances_Å": {"Mo–O": 1.643}, "Hirshfeld_charge_e": -0.31, "Hirshfeld_spin": -0.05}, {"part": "H", "count": 1, "distances_Å": {"Mo–H": 1.721}, "Hirshfeld_charge_e": -0.15, "Hirshfeld_spin": 0.02}, {"part": "Cl", "count": 1, "distances_Å": {"Mo–Cl": 2.277}, "Hirshfeld_charge_e": -0.23, "Hirshfeld_spin": 0.07}], "angles_degrees": {"Cl–Mo–H": [120], "Cl–Mo–O": [128], "H–Mo–O": [112]}, "zero_point_energy_eV": 0.275, "harmonic_wavenumbers_cm⁻¹": "172 210 406 644 1107 1896", "atoms_Å": "Mo 0.000 0.000 0.000; O 0.224 -1.627 0.033; H -1.575 0.420 -0.554; Cl 1.478 1.632 0.578"}}, {"species": "Mo(O)HCl⁺", "spin": "quartet", "⟨S²⟩_in_ωB97M-V": 3.77, "spins_relaxed": ["doublet", "quartet"], "electronic_energies_of_other_low_spins_over_this_one_eV": {"doublet": {"ωB97M-V": 0.55, "PBE0-D3(BJ)": 0.55, "r²SCAN-D4": 0.3, "B2GP-PLYP-D3(BJ)": 0.07}}, "starts_relaxed": {"by the learned potential": 44, "by DFT": 19}, "in_ωB97X-D3(BJ)": {"parts": [{"part": "Mo", "count": 1, "Hirshfeld_charge_e": 0.99, "Hirshfeld_spin": 2.9}, {"part": "O", "count": 1, "distances_Å": {"Mo–O": 1.786}, "Hirshfeld_charge_e": -0.24, "Hirshfeld_spin": 0.02}, {"part": "H", "count": 1, "distances_Å": {"Mo–H": 2.65}, "Hirshfeld_charge_e": 0.26, "Hirshfeld_spin": 0.01}, {"part": "Cl", "count": 1, "distances_Å": {"Mo–Cl": 2.174}, "Hirshfeld_charge_e": -0.01, "Hirshfeld_spin": 0.07}], "angles_degrees": {"Cl–Mo–H": [128], "Cl–Mo–O": [139], "H–Mo–O": [12]}, "zero_point_energy_eV": 0.393, "harmonic_wavenumbers_cm⁻¹": "111 482 487 645 848 3766", "atoms_Å": "Mo 0.000 0.000 0.000; O -1.468 -0.727 -0.711; H -1.930 -1.545 -0.953; Cl 1.887 -0.619 0.883"}}, {"species": "Mo(O)HCl⁻", "spin": "doublet", "⟨S²⟩_in_ωB97M-V": 0.76, "spins_relaxed": ["doublet", "quartet"], "electronic_energies_of_other_low_spins_over_this_one_eV": {"quartet": {"ωB97M-V": 0.23, "PBE0-D3(BJ)": 0.05, "r²SCAN-D4": 0.02, "B2GP-PLYP-D3(BJ)": 0.28}}, "starts_relaxed": {"by the learned potential": 44, "by DFT": 18}, "in_ωB97X-D3(BJ)": {"parts": [{"part": "Mo", "count": 1, "Hirshfeld_charge_e": 0.09, "Hirshfeld_spin": 0.97}, {"part": "O", "count": 1, "distances_Å": {"Mo–O": 1.665}, "Hirshfeld_charge_e": -0.45, "Hirshfeld_spin": -0.03}, {"part": "H", "count": 1, "distances_Å": {"Mo–H": 1.76}, "Hirshfeld_charge_e": -0.23, "Hirshfeld_spin": 0.02}, {"part": "Cl", "count": 1, "distances_Å": {"Mo–Cl": 2.354}, "Hirshfeld_charge_e": -0.41, "Hirshfeld_spin": 0.03}], "angles_degrees": {"Cl–Mo–H": [123], "Cl–Mo–O": [125], "H–Mo–O": [111]}, "zero_point_energy_eV": 0.256, "harmonic_wavenumbers_cm⁻¹": "163 284 334 600 1048 1706", "atoms_Å": "Mo 0.000 0.000 0.000; O 0.145 -1.659 -0.006; H -1.582 0.510 -0.577; Cl 1.677 1.509 0.671"}}], "notes_on_the_results": {"doubts": ["ωB97M-V is 0.41 eV from CCSD(T) for e⁻ + Mo(O)HCl → MoHCl⁺ (rearranged) + O⁻ + e⁻ (and over 0.35 eV for 1 more threshold), so the main value is unsure.", "CCSD(T) is unsure, since its triples move it by 0.95 eV for e⁻ + Mo(O)HCl → MoHCl⁺ (rearranged) + O + 2 e⁻ (and over 0.6 eV for 4 more thresholds).", "The methods disagree on the spin of MoOCl⁻: the quintet is lower in PBE0-D3(BJ) and r²SCAN-D4, by up to 0.12 eV. The relaxed MoOCl⁻ is taken as the triplet in every method.", "The triplet of Mo(O)H⁻ lies too close to its quintet to be sure of its spin."]}, "run_times": ["search over shapes, conformers and spins, with the learned potential OrbMol-v2, 3 runs (3 to 4 atoms): 11 to 15 s each on 4 vCPUs (AMD EPYC).", "ωB97X-D3(BJ) relaxations of a neutral species, with its vibrations, and its single points in four functionals and with spin–orbit coupling, and its ions at that structure, its Hartree–Fock orbitals and its dipole in small fields, in PySCF, 7 runs (1 to 4 atoms): 6 to 654 s each on 4 vCPUs (AMD EPYC, Intel Xeon).", "CCSD(T) in a quadruple-zeta basis, in PySCF, 18 runs (3 to 4 atoms): 57 to 445 s each on 8 vCPUs (AMD EPYC, Intel Xeon).", "search over the ions' shapes, conformers and spins, with the learned potential OrbMol-v2, 4 runs (3 to 4 atoms): 22 to 31 s each on 4 vCPUs (AMD EPYC, Intel Xeon).", "ωB97X-D3(BJ) relaxations of a cation, with its vibrations, and its single points in four functionals and with spin–orbit coupling, in PySCF, 7 runs (1 to 4 atoms): 4 to 439 s each on 4 vCPUs (AMD EPYC, Intel Xeon).", "ωB97X-D3(BJ) relaxations of an anion, with its vibrations, and its single points in four functionals and with spin–orbit coupling, in PySCF, 7 runs (1 to 4 atoms): 4 to 778 s each on 4 vCPUs (AMD EPYC, Intel Xeon).", "CCSD(T) in a quadruple-zeta basis, in PySCF, 9 runs (1 atoms): 4 to 10 s each on 4 vCPUs (AMD EPYC)."]}